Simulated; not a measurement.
{"formula": "SrZn2WN4", "space_group": "I-42m", "property": "band gap", "method": {"name": "HSE06, without phonons or spin–orbit coupling, but for the values that name the coupling", "program": "dft", "known_error": "In our tests on 150 semiconductors to which it gave 1 to 4 eV, HSE06 missed the measured gap by 0.3 eV on average, and was up to about 1 eV too narrow in ionic ones."}, "notes": ["The change that spin–orbit coupling makes to the gap is from HSE06 made self-consistent with it.", "Coordinates of k are in the reciprocal axes of the conventional cell."], "structure": {"cell": {"a": 5.345, "c": 7.589}, "sites": [["Sr", "2a", 0, 0, 0], ["Zn", "4d", 0, 0.5, 0.25], ["W", "2b", 0, 0, 0.5], ["N", "8i", 0.1998, 0.1998, 0.3548]], "relaxed_in": "r²SCAN", "starting_structure": "a calculated one from the Alexandria database"}, "values": {"band_gap_eV": 2.92, "gap_type": "indirect", "valence_top_at": "zone-boundary point k = (0.5, 0.5, 0)", "conduction_bottom_at": "zone-boundary point k = (0, 0, 1)", "least_direct_gap_eV": 3.2, "least_direct_gap_at": "zone-boundary point k = (0, 0, 1)", "band_gap_with_spin_orbit_eV": 2.92, "least_direct_gap_with_spin_orbit_eV": 3.19}, "ground_state": {"method": "r²SCAN", "program": "dft", "energy_above_hull_meV_per_atom": 65, "band_gap_eV": 2.1, "band_gap_with_spin_orbit_eV": 2.1, "magnetic_order": "none"}, "run_times": {"this_property": ["HSE06 single point with band energies, 2 runs (8 atoms): 10 s (3×3×3 k-mesh, bands at 2 k-points) and 17 s (75 k-points, bands at 5 k-points) on 16 vCPUs (AMD EPYC).", "HSE06+SOC single point with band energies (8 atoms, 3×3×3 k-mesh, bands at 2 k-points): 32 s on 16 vCPUs (AMD EPYC).", "Together these used 16 vCPU-minutes."]}}